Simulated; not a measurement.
{"formula": "SrCoWO6", "space_group": "C2", "property": "relaxed structure and formation energy", "method": {"name": "r²SCAN+U (U = 2.3 eV on Co and 3 eV on W)", "program": "dft", "known_error": "On oxides and halides with a U in our tests, it missed measured formation enthalpies by 0.03 eV per atom and volumes by 1% on average. Its competing phases and elements may have used any of our builds. Put on one zero, their energies agreed within 0.13 meV per atom in nine of ten, but about one magnetic run in fifty ended in another state."}, "notes": ["A learned potential took the relaxation's first steps, and DFT finished it. No distortion of lower symmetry was looked for, except any that an order of spins or orbitals brings, so the crystal may be unstable against one.", "The values with spin–orbit coupling rest on a further run, with no atom moved and the spins started along c. All the others leave it out.", "The hull is built from a list of measured and predicted phases of these elements, in the same method. Most of those were relaxed by a learned potential and then loosely by DFT, which in a few left the potential's cell as it was.", "The energies of the metals with a U, and of O₂, F₂ and Cl₂, each have a shift that is fitted to measured formation enthalpies.", "A label such as O1 counts that element's sites, in the structure's order.", "The crystal's structure is within 0.1 Å of space group P312.", "The formation energy is relative to fcc Sr (ferromagnetic in r²SCAN, unlike the real metal; the moments lower that metal by about 8 meV per Sr atom), Co's fitted energy, W's fitted energy and O₂'s fitted energy.", "Our list of phases has no other structure of this formula, so none was compared.", "Its gap is called direct or indirect in the zone of the magnetic cell, which is twice as large as the crystal's primitive cell and folds its bands.", "The formation energy isn't corrected for spin–orbit coupling.", "In our tests on oxides, the gap in r²SCAN with a U missed measured ones by 0.5 eV on average, and was about as often too wide as too narrow.", "r²SCAN+U can choose the wrong magnetic order, or give one to a crystal that really has none.", "With a U, an order of the d orbitals can distort a crystal far more than it really does."], "caution": "Some of these results are doubtful; see the notes after them.", "values": {"formation_energy_eV_per_atom": -2.095, "energy_above_hull_meV_per_atom": 130, "band_gap_eV": 1.92, "gap_is_direct": false, "least_direct_gap_eV": 2.01, "density_g_per_cm3": 5.98, "volume_Å3_per_atom": 13.16, "magnetic_order": "antiferromagnetic", "kind_of_order_is_decided_in_this_method": true, "net_moment_μB_per_formula_unit": 0.0, "band_gap_with_spin_orbit_eV": 1.91, "dimensions_of_bonding": 3, "is_polar": false, "nearest_neighbours_Å": {"Co–O": 1.85, "W–O": 1.9, "Sr–O": 2.53}, "neighbours": {"Sr": "6 O at 2.53 Å [SrO₆ octahedron, angles 83 to 97°]", "Co": "6 O (2 at 1.85, 2 at 1.88 and 2 at 1.90 Å) [CoO₆ octahedron, angles 80 to 100°]", "W": "6 O (2 at 1.90, 2 at 1.92 and 2 at 1.93 Å) [WO₆ octahedron, angles 78 to 100°]", "O1": "1 Co at 1.88 Å, 1 W at 1.92 Å (Co–O–W 101°) and 1 Sr at 2.53 Å", "O2": "1 Co at 1.85 Å, 1 W at 1.93 Å (Co–O–W 100°) and 1 Sr at 2.53 Å", "O3": "1 W at 1.90 Å, 1 Co at 1.90 Å (W–O–Co 100°) and 1 Sr at 2.53 Å"}, "shortest_distances_of_other_pairs_Å": {"Co–W": 2.9, "Sr–Co": 3.93, "Sr–W": 3.95}, "lowest_mixture_of_other_formulas": [{"formula": "SrWO4", "space_group": "I4_1/a", "share_of_atoms": 0.667, "formation_energy_eV_per_atom": -2.828, "structure_is_from": "the Materials Project"}, {"formula": "Co3O4", "space_group": "Fd-3m", "share_of_atoms": 0.259, "formation_energy_eV_per_atom": -1.309, "structure_is_from": "the Materials Project"}, {"formula": "O2", "share_of_atoms": 0.074}], "energy_above_that_mixture_meV_per_atom": 130}, "structure": {"cell": {"a": 5.07, "b": 8.701, "c": 5.371, "beta": 90.54}, "sites": [["Sr", "2a", 0, 0, 0], ["Co", "2b", 0, 0.6697, 0.5], ["W", "2b", 0, 0.3324, 0.5], ["O", "4c", 0.114, 0.5036, 0.6977], ["O", "4c", 0.1871, 0.8057, 0.6977], ["O", "4c", 0.1957, 0.1925, 0.7009]], "relaxed_in": "r²SCAN+U (U = 2.3 eV on Co and 3 eV on W)", "before_relaxation": {"source": "a calculated one from the Alexandria database", "space_group": "P312", "cell": {"a": 5.114, "c": 5.438}, "sites": [["Sr", "1a", 0, 0, 0], ["Co", "1d", "1/3", "2/3", 0.5], ["W", "1f", "2/3", "1/3", 0.5], ["O", "6l", 0.007, 0.3875, 0.6995]]}}, "notes_on_the_results": {"notes": ["The crystal's relaxation began in space group P312 with 9 atoms in the primitive cell, and didn't keep that symmetry.", "Through its 6 O, Sr shares corners with 6 Co and 6 W. Through its 6 O, Co shares edges with 3 W, and corners with 6 Sr. Through its 6 O, W shares edges with 3 Co, and corners with 6 Sr.", "Occupations of the d shells' natural orbitals, out of 1 for each spin, with U = 2.3 eV on Co and 3 eV on W: Co, majority 1.00 × 3, 0.54, 0.52 and minority 1.00, 0.99, 0.47, 0.36, 0.20; W, 0.40 × 2, 0.34 × 2, 0.31 in both spins.", "The electrons with a U may settle in several states, and this is the lowest that a search found in this cell. The orbitals with a U have less symmetry than the starting structure, and the atoms were free to follow."]}, "run_times": {"relaxation_and_ground_state": ["The learned potential PET-OMat, first guess at the structure, which DFT may not use (9 atoms): 7 s on 4 vCPUs (AMD EPYC).", "r²SCAN+U single point, 26 runs: from 9 s (9 atoms, 72 k-points, light settings) to 34 s (9 atoms, 240 k-points, spin-polarised, light settings) on 4 vCPUs (AMD EPYC), summing to 9.5 min.", "r²SCAN+U single point, 11 runs (spin-polarised): from 10 s (9 atoms, 294 k-points, light settings) to 35 s (36 atoms, 36 k-points, light settings) on 16 vCPUs, summing to 4.3 min.", "r²SCAN+U search for the lowest filling of the orbitals, 3 runs (spin-polarised, light settings): from 22 s (18 atoms, 12 k-points) to 2.5 min (9 atoms, 3×3×3 k-mesh) on 4 vCPUs (AMD EPYC), summing to 4.2 min.", "r²SCAN+U relaxation (9 atoms, 81 k-points, spin-polarised, 10 steps): 53 s on 4 vCPUs (AMD EPYC).", "r²SCAN+U relaxation, 7 runs (spin-polarised): from 16 s (9 atoms, 72 k-points, 5 steps) to 51 s (18 atoms, 72 k-points, 16 steps) on 16 vCPUs (AMD EPYC), summing to 2.7 min.", "r²SCAN+U single point with band energies, 2 runs (18 atoms, 180 k-points, spin-polarised): 22 s (bands at 14 k-points) and 32 s (bands at 78 k-points) on 16 vCPUs (AMD EPYC).", "r²SCAN+U single point with band energies (18 atoms, 30 k-points, bands at 10 k-points, spin-polarised): 20 s on 4 vCPUs (AMD EPYC).", "r²SCAN+U+SOC single point with band energies (18 atoms, 30 k-points, bands at 10 k-points): 22 s on 16 vCPUs (AMD EPYC).", "Together these used 3.2 vCPU-hours."]}}